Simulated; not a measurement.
{"formula": "BaGeSi3O9", "space_group": "P-6c2", "property": "dielectric response", "method": {"name": "r²SCAN perturbation theory, at 0 K", "program": "dft", "known_error": "In our tests against measurements, in r²SCAN, electronic permittivities of main-group and closed-shell compounds were typically 4% too high (65 crystals), and static ones under 20 were 4% off (85, mostly measured at room temperature)."}, "notes": ["The indices and the reflectance, at normal incidence, hold well below the gap and above the vibrations, and the polarisability is by Clausius and Mossotti's relation. A single permittivity is a mean over directions, and the single index and the reflectance follow from the mean electronic permittivity. The principal indices are listed lowest first, and the birefringence is their spread.", "Tensors have x along a and y in the plane of a and b, and a Born tensor is that of the atom at its site's listed position, with a row for each direction of the field. An element's sites are numbered in the structure's order.", "The listed frequencies are harmonic, at Γ and transverse, with each degenerate set given once. Stability away from Γ wasn't calculated.", "The static permittivity is for a cell that keeps its shape, so it leaves out any part from a piezoelectric strain.", "The remaining notes are on the crystal's structure and ground state.", "The gap in r²SCAN is typically 20 to 30% too narrow, by our tests."], "values": {"static_permittivity": 7.91, "electronic_permittivity": 2.79, "ionic_permittivity": 5.12, "refractive_index": 1.67, "principal_refractive_indices": [1.658, 1.678, 1.678], "birefringence": 0.021, "reflectance_below_the_gap": 0.063, "electronic_polarisability_Å3_per_formula_unit": 16.1, "static_permittivity_tensor": [[7.6, 0, 0], [0, 7.6, 0], [0, 0, 8.54]], "electronic_permittivity_tensor": [[2.82, 0, 0], [0, 2.82, 0], [0, 0, 2.75]], "born_charges_e": [{"site": "Ba", "mean": 2.73, "tensor": [[2.95, 0, 0], [0, 2.95, 0], [0, 0, 2.29]]}, {"site": "Ge", "mean": 4.12, "tensor": [[3.93, 0, 0], [0, 3.93, 0], [0, 0, 4.48]]}, {"site": "Si", "mean": 3.28, "tensor": [[3.01, 0.05, 0], [0.26, 3.61, 0], [0, 0, 3.22]]}, {"site": "O1", "mean": -1.8, "tensor": [[-1.51, 0.39, 0], [0.35, -2.76, 0], [0, 0, -1.14]]}, {"site": "O2", "mean": -1.88, "tensor": [[-1.66, -0.17, 0.62], [-0.24, -1.81, 0.27], [0.6, 0.18, -2.17]]}], "infrared_active_frequencies_cm-1": [70, 117, 161, 164, 252, 294, 307, 364, 400, 411, 415, 450, 483, 576, 747, 754, 924, 970, 979, 1022, 1026], "permittivity_that_each_adds": [0.92, 1.44, 0.0, 0.05, 0.08, 0.04, 0.73, 0.14, 0.17, 0.28, 0.0, 0.39, 0.03, 0.01, 0.09, 0.15, 0.11, 0.12, 0.26, 0.02, 0.09], "other_optical_frequencies_cm-1": [78, 81, 109, 170, 208, 211, 218, 234, 257, 281, 305, 309, 332, 361, 406, 429, 443, 509, 536, 550, 551, 566, 569, 601, 638, 644, 958, 960, 966, 1013, 1028, 1070, 1149], "highest_polar_longitudinal_frequency_cm-1": 1118}, "structure": {"cell": {"a": 6.599, "c": 9.572}, "sites": [["Ba", "2a", 0, 0, 0], ["Ge", "2c", "1/3", "2/3", 0], ["Si", "6k", 0.4529, 0.039, 0.25], ["O", "6k", 0.4075, 0.2635, 0.25], ["O", "12l", 0.1013, 0.4281, 0.1097]], "relaxed_in": "r²SCAN", "starting_structure": "a calculated one from the Materials Cloud three-dimensional crystals database, as copied in the data set Massive Atomic Diversity"}, "ground_state": {"method": "r²SCAN", "program": "dft", "energy_above_hull_meV_per_atom": 0, "magnetic_order": "none"}, "notes_on_the_results": {"notes": ["Of the 5.12 that the ions add to the mean permittivity, 1.44 comes from the vibration at 117 cm⁻¹ (kinetic energy 68% Ba, 17% O and 10% Si), 0.92 from that at 70 cm⁻¹ (68% Ba and 15% O) and 0.73 from that at 307 cm⁻¹ (58% Ge and 41% O). The polar vibrations' mean frequency, weighted by what each adds and taken over inverse squares, is 128 cm⁻¹.", "The lowest optical vibration's kinetic energy is 68% Ba and 15% O, and the highest one's 64% O and 36% Si."]}, "run_times": {"this_property": ["r²SCAN DFPT Γ-point phonons, permittivity and Born charges with their ground state (28 atoms, 48 k-points): 8.5 min on 16 vCPUs (Intel Xeon 6975P-C)."]}}